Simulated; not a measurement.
{"formula": "LuIr2", "space_group": "Fd-3m", "property": "relaxed structure and ground state", "method": {"name": "PBE0", "program": "dft", "in_general": "The crystal is relaxed with density functional theory in a plane-wave PAW code, using PBE0, a hybrid functional with a quarter of exact exchange, with spin. DFT starts from a learned potential's guess (PET-MAD or PET-OMat) where that lies near the starting structure, and from the starting structure too where the guess goes far. A few collinear magnetic orders are tried wherever a moment survives, and the relaxation keeps the starting symmetry unless such an order lowers it. All this is at 0 K, for perfectly ordered crystals, without zero-point energy, spin–orbit coupling, a Hubbard U or long-range dispersion forces. Here r²SCAN relaxes each crystal first and searches its magnetic orders. PBE0 then relaxes it again on a coarser k-mesh, and its energy is corrected to the usual mesh by the change that r²SCAN shows between the two. In HSE06, where we tested it, that leaves an error of about 2 meV per atom in an insulator, and up to 20 in a metal. Where both functionals give a crystal no moments and a gap of over 0.15 eV, and r²SCAN shows that the coarser mesh displaces its structure, that is corrected in the same way."}, "notes": ["PBE0 began from r²SCAN's result, and ran on a coarser k-mesh. Its energy is corrected to the usual mesh by the change that r²SCAN shows between the two, which in a metal leaves it uncertain by 5 to 20 meV per atom."], "values": {"volume_Å3_per_atom": 17.29, "density_g_per_cm3": 17.91, "formation_energy_eV_per_atom": -0.867, "band_gap_eV": 0.0, "magnetic_order": "none"}, "structure": {"origin_choice": 2, "cell": {"a": 7.459}, "sites": [["Lu", "8a", 0.125, 0.125, 0.125], ["Ir", "16d", 0.5, 0.5, 0.5]], "relaxed_in": "PBE0", "starting_structure": "a measured one from the Crystallography Open Database", "before_relaxation": {"space_group": "Fd-3m", "origin_choice": 2, "cell": {"a": 7.453}, "sites": [["Lu", "8a", 0.125, 0.125, 0.125], ["Ir", "16d", 0.5, 0.5, 0.5]]}}, "measured": ["Measured at an unlisted temperature: a = 7.453 Å (Takano et al., Solid State Communications 61, 611, 1987; COD 1522985). The relaxed volume is 0.2% larger."], "notes_on_the_results": {"notes": ["Relaxed LuIr₂: space group Fd-3m, 6 atoms in the primitive cell, 17.29 Å³ per atom, 17.91 g/cm³", "Neighbours: Lu has 12 Ir at 3.09 Å and 4 Lu at 3.23 Å. Ir has 6 Ir at 2.64 Å and 6 Lu at 3.09 Å [icosahedron].", "Formation energy: −0.867 eV per atom, from hcp Lu (space group P6_3/mmc, ferromagnetic in the lowest state that our search found in PBE0, unlike the real metal) and fcc Ir (space group Fm-3m).", "Magnetism: no moments. No lower state with moments came from a search in r²SCAN, or from a start with high spins in PBE0.", "r²SCAN had relaxed the crystal to 17.32 Å³ per atom.", "Band gap (PBE0): none, so it is a metal."]}, "run_times": {"this_calculation": ["r²SCAN single point, 7 runs (6 atoms): from 3 s (7×7×7 k-mesh, light settings) to 5 s (1,024 k-points) on 4 vCPUs (AMD EPYC), summing to 27 s.", "r²SCAN relaxation (6 atoms, 7×7×7 k-mesh, 4 steps): 4 s on 4 vCPUs (AMD EPYC).", "PBE0 single point, 3 runs (6 atoms, 5×5×5 k-mesh): from 29 s to 83 s (spin-polarised) on 16 vCPUs, summing to 2.8 min.", "PBE0 relaxation (6 atoms, 5×5×5 k-mesh, 4 steps): 50 s on 16 vCPUs (AMD EPYC).", "Together these used 59 vCPU-minutes."]}}